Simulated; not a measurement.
{"material": "amorphous SiO₂/largely crystalline HfO₂ with an oxide layer of Zr, at 3.6×10¹⁴ cations/cm²", "family": "thinner and thicker dipole layers between amorphous silica and largely crystalline hafnia", "design": {"dopant": "Zr", "codopant": null, "share": 50, "cations": 4}, "added_cations_1e14_per_cm2": {"Zr": 3.63}, "method": "Learned potentials made this structure. NEP89 quenched the two films, and PET-MAD relaxed them, and then, with every mass set to 25 u, melted the middle of the stack at 5000 K, held it at 3200 K for 4.5 ps, cooled it to 1400 K in 9 ps and then to 100 K, and relaxed it. r²SCAN at 500 eV (PAW, Γ point, dipole correction) then relaxed it for up to 12 steps, towards 0.12 eV/Å. Atoms tagged 0 stayed where the potentials put them, and those tagged 2 moved as one body. The undoped stacks' and crystalline oxides' values were calculated beforehand in the DFT code, with the same PAW files. A threshold shift is the vacuum step of a blank, which is the same stack with a layer of HfO₂, less this stack's. The blank's layer has as many cations as this one. What HSE06 adds to the blank is taken from a blank with eight. No cell was tested for whether bonds still join the silica to the hafnia.", "check_against_measurements": "At this dose the method failed its check. With La, Al and Y, mean shifts from the blank were 0.165 V off, where predicting no shift gives 0.166, though the three came out in the measured order. From the stack with no layer, which wasn't the check's zero, they were 0.05 V off. The measured values were interpolated or scaled from other doses, and the other elements and quantities are unchecked at this one. No measured shift was compared for Zr.", "limits": "There is no silicon channel, gate metal or fixed charge, and the layer was put at the interface by hand. The potentials have no explicit long-range electrostatics. PET-MAD's energies favour large dipoles more than r²SCAN's do, so it probably exaggerates differences between layers. The slab's free faces can set its gap. The melt's height is fixed by an assumed volume for each oxide, which the added thickness mostly repeats.", "note": "This is one small glass. Its step scatters from glass to glass by 0.6 to 1.2 V, depending on the layer, so only the mean of many is a prediction. A state's shares are as the DFT code divides it among the atoms, and another division would give other shares.", "zero_of_the_shifts": "The blank only adds HfO₂ to HfO₂, which should shift nothing, yet its vacuum step lies 0.21 ± 0.05 V from that of the stack with no layer, for an unknown cause. So the zero of these shifts is unsure by about that much, and those from the blank were mostly more negative than the measured ones. This layer's mean shift is negative from the blank and positive from the stack with no layer, so the calculation doesn't show which way it moves a threshold.", "threshold_shift_of_all_cells_V": {"mean": -0.005, "standard_error": 0.066, "cells": 126, "mean_from_the_stack_with_no_layer": 0.207}, "r2SCAN": {"vacuum_step_hafnia_less_silica_eV": -1.586, "slab_gap_eV": 4.142, "highest_filled_state_shares": {"O": 0.96, "Si": 0.0, "Hf": 0.04, "Zr": 0.0}, "lowest_empty_state_shares": {"O": 0.44, "Si": 0.0, "Hf": 0.5, "Zr": 0.06}, "threshold_shift_V": 0.273, "largest_force_left_eV_per_angstrom": 0.173, "dopants": {"Zr": {"effective_coordination_number": 4.87, "oxygen_bond_angstrom": 2.044, "share_of_its_oxygens_on_Si": 0.38, "share_of_its_oxygens_on_Hf": 0.62}}, "Si_O_Si_bridges": 42, "oxygens_on_one_Si": 12, "O_O_bonds": 0}, "structure_from_the_learned_potentials": {"cell_angstrom": [10.5, 10.5, 28.0], "elements": "O Si O Si O O O Si Si Si Si O O O O O O O Si O O O O O O O O Si Si O O O Si Si Si Si O O O O O Si O Si Si O O Si O O O Si Si Si O O Si O O O O O O O O O O Si Si O O Si O O O O Hf O Hf O Hf O O O O O O O Hf O O O O Hf O Hf Hf Hf Hf Hf O O O O O O O O Hf Hf O O O O O O O O Hf Hf O O Hf O Hf O O Hf O Hf O Hf O O Hf O Hf O Hf Hf O Hf O O O O O O O Zr Zr O O Zr Zr O", "tags": "111000110111011110001100110111010010110011110001111000000001000001000001122112111111121221121221221122221211112111222112122222222112112122121122111111111111", "positions_angstrom": [[2.725, 9.058, 18.192], [0.767, 1.919, 11.207], [6.681, 2.548, 10.146], [8.991, 2.382, 6.425], [5.299, 9.043, 7.324], [9.316, 6.219, 5.339], [0.824, 1.986, 12.807], [4.803, 0.512, 12.933], [4.609, 7.704, 7.907], [0.394, 4.633, 10.343], [5.129, 3.136, 14.502], [1.184, 5.183, 14.223], [9.418, 9.768, 7.686], [0.016, 0.586, 10.742], [3.413, 10.256, 12.813], [5.551, 4.338, 13.534], [4.284, 5.102, 9.748], [3.86, 3.095, 8.212], [1.38, 1.75, 6.784], [6.755, 5.609, 5.331], [0.578, 10.186, 14.994], [4.919, 7.546, 9.506], [10.026, 8.776, 5.338], [5.055, 3.831, 6.072], [4.436, 1.989, 13.56], [8.159, 0.755, 10.346], [8.08, 2.36, 7.778], [5.459, 6.144, 10.209], [10.473, 5.455, 13.141], [5.555, 6.348, 11.831], [10.437, 7.407, 7.536], [9.547, 4.199, 13.553], [5.292, 5.45, 6.005], [2.692, 6.386, 6.356], [2.53, 0.662, 9.46], [8.342, 5.941, 8.964], [6.95, 5.626, 9.767], [9.704, 5.436, 9.63], [0.071, 2.704, 6.697], [8.96, 0.892, 5.72], [1.803, 4.397, 9.63], [7.057, 1.44, 11.348], [0.666, 5.453, 11.696], [0.602, 9.595, 10.894], [9.948, 10.167, 6.188], [8.339, 5.241, 7.524], [8.464, 3.611, 5.506], [7.485, 1.559, 9.063], [5.71, 10.365, 14.17], [1.99, 9.729, 10.04], [5.679, 0.575, 11.594], [4.161, 2.634, 6.69], [5.199, 0.071, 7.839], [8.218, 5.172, 5.905], [0.951, 0.298, 6.185], [2.693, 2.35, 6.018], [10.4, 7.28, 5.906], [2.547, 5.174, 7.449], [3.906, 0.121, 8.817], [10.223, 8.559, 10.018], [8.208, 7.57, 8.805], [5.4, 6.366, 7.372], [3.919, 6.022, 5.321], [6.625, 0.3, 8.546], [1.715, 1.569, 8.347], [2.35, 1.725, 10.712], [4.995, 1.237, 6.713], [9.597, 8.398, 8.536], [3.162, 4.442, 8.776], [3.12, 7.67, 7.25], [1.366, 6.71, 5.504], [5.381, 5.955, 13.396], [4.544, 1.082, 17.328], [1.87, 9.748, 22.674], [1.871, 6.25, 22.679], [7.815, 7.294, 17.581], [4.687, 4.544, 18.453], [1.869, 2.747, 22.675], [2.851, 2.113, 16.716], [5.574, 6.305, 19.039], [10.054, 1.177, 18.58], [2.89, 5.992, 18.872], [0.364, 2.911, 19.053], [9.764, 6.853, 13.443], [3.034, 0.104, 15.632], [4.275, 4.5, 20.665], [6.496, 2.566, 15.229], [9.525, 4.506, 20.664], [3.021, 7.999, 22.25], [5.673, 9.665, 19.074], [10.382, 9.675, 18.847], [9.529, 7.998, 20.665], [7.626, 1.701, 12.822], [3.018, 0.998, 22.247], [6.796, 1.001, 20.862], [1.387, 4.66, 18.51], [0.435, 9.748, 21.145], [5.686, 6.25, 21.149], [4.03, 7.677, 18.602], [9.488, 7.788, 18.391], [9.522, 1.004, 20.662], [1.55, 4.5, 20.86], [9.562, 9.752, 22.613], [9.56, 2.752, 22.615], [5.73, 2.83, 19.011], [9.563, 6.25, 22.621], [6.819, 0.23, 16.563], [0.169, 6.273, 18.913], [7.689, 0.83, 14.599], [7.833, 3.226, 16.725], [6.8, 4.501, 20.859], [9.38, 4.329, 16.572], [8.187, 1.808, 18.163], [6.459, 4.632, 17.126], [4.272, 0.999, 20.665], [7.122, 6.249, 22.678], [4.312, 9.751, 22.623], [2.039, 7.781, 15.663], [4.954, 10.04, 16.035], [8.267, 1.0, 22.247], [1.516, 4.479, 16.565], [4.312, 6.247, 22.618], [8.272, 7.999, 22.249], [1.555, 7.999, 20.859], [3.018, 4.497, 22.249], [7.119, 2.752, 22.676], [6.802, 7.998, 20.861], [5.682, 2.751, 21.149], [7.121, 9.748, 22.675], [6.215, 0.923, 18.46], [1.666, 2.254, 15.094], [5.683, 9.749, 21.15], [9.088, 2.004, 15.48], [10.154, 8.32, 16.562], [0.432, 2.75, 21.146], [4.268, 5.928, 16.826], [8.27, 4.5, 22.248], [1.546, 0.999, 20.858], [0.087, 3.538, 15.124], [0.434, 6.251, 21.149], [3.029, 3.335, 18.345], [6.295, 6.578, 16.528], [4.277, 8.005, 20.668], [4.309, 2.749, 22.617], [5.109, 8.254, 16.824], [4.061, 3.46, 15.675], [1.168, 1.006, 17.401], [10.382, 3.13, 10.626], [3.88, 6.31, 13.872], [1.408, 9.443, 16.794], [10.044, 8.6, 14.273], [0.672, 9.33, 12.518], [6.383, 6.594, 14.542], [1.86, 0.587, 13.8], [2.706, 5.985, 15.401], [8.406, 9.55, 14.185]]}, "structure_after_r2SCAN": {"cell_angstrom": [10.5, 10.5, 28.0], "elements": "O Si O Si O O O Si Si Si Si O O O O O O O Si O O O O O O O O Si Si O O O Si Si Si Si O O O O O Si O Si Si O O Si O O O Si Si Si O O Si O O O O O O O O O O Si Si O O Si O O O O Hf O Hf O Hf O O O O O O O Hf O O O O Hf O Hf Hf Hf Hf Hf O O O O O O O O Hf Hf O O O O O O O O Hf Hf O O Hf O Hf O O Hf O Hf O Hf O O Hf O Hf O Hf Hf O Hf O O O O O O O Zr Zr O O Zr Zr O", "tags": "111000110111011110001100110111010010110011110001111000000001000001000001122112111111121221121221221122221211112111222112122222222112112122121122111111111111", "positions_angstrom": [[3.791, 9.348, 17.738], [0.834, 1.868, 11.426], [6.914, 2.4, 10.277], [8.991, 2.382, 6.425], [5.299, 9.043, 7.324], [9.316, 6.219, 5.339], [1.121, 2.107, 12.996], [5.385, 0.337, 12.988], [4.609, 7.704, 7.907], [0.396, 4.579, 10.391], [5.718, 3.122, 14.354], [1.59, 5.181, 14.189], [9.418, 9.768, 7.686], [0.124, 0.432, 11.326], [3.944, 10.195, 12.774], [6.011, 4.299, 13.308], [4.277, 5.114, 9.754], [3.86, 3.095, 8.212], [1.38, 1.75, 6.784], [6.755, 5.609, 5.331], [1.382, 10.133, 14.75], [4.921, 7.553, 9.498], [10.026, 8.776, 5.338], [5.055, 3.831, 6.072], [5.022, 1.896, 13.476], [8.5, 0.683, 10.12], [8.08, 2.36, 7.778], [5.487, 6.146, 10.159], [10.756, 5.448, 13.24], [5.75, 6.406, 11.742], [10.437, 7.407, 7.536], [9.896, 4.142, 13.621], [5.292, 5.45, 6.005], [2.692, 6.386, 6.356], [2.52, 0.654, 9.439], [8.342, 5.941, 8.964], [6.933, 5.573, 9.68], [9.67, 5.345, 9.669], [0.071, 2.704, 6.697], [8.96, 0.892, 5.72], [1.793, 4.348, 9.628], [7.544, 1.266, 11.334], [0.701, 5.475, 11.697], [0.674, 9.448, 10.938], [9.948, 10.167, 6.188], [8.339, 5.241, 7.524], [8.464, 3.611, 5.506], [7.566, 1.503, 9.039], [6.202, 10.29, 14.311], [1.892, 9.733, 9.895], [6.303, 0.252, 11.686], [4.161, 2.634, 6.69], [5.199, 0.071, 7.839], [8.218, 5.172, 5.905], [0.951, 0.298, 6.185], [2.693, 2.35, 6.018], [10.4, 7.28, 5.906], [2.547, 5.174, 7.449], [3.906, 0.121, 8.817], [10.177, 8.574, 10.02], [8.208, 7.57, 8.805], [5.4, 6.366, 7.372], [3.919, 6.022, 5.321], [6.625, 0.3, 8.546], [1.715, 1.569, 8.347], [2.359, 1.615, 10.78], [4.995, 1.237, 6.713], [9.597, 8.398, 8.536], [3.162, 4.442, 8.776], [3.12, 7.67, 7.25], [1.366, 6.71, 5.504], [5.788, 5.915, 13.279], [5.152, 1.28, 17.364], [2.555, 9.889, 22.596], [2.556, 6.391, 22.6], [8.565, 7.254, 17.397], [5.382, 4.664, 18.372], [2.554, 2.888, 22.597], [3.488, 2.294, 16.696], [6.252, 6.43, 18.964], [10.71, 1.287, 18.488], [3.526, 6.157, 18.763], [1.051, 2.999, 18.987], [10.032, 6.764, 13.764], [3.678, 0.274, 15.543], [4.96, 4.641, 20.587], [7.108, 2.632, 15.069], [10.21, 4.646, 20.586], [3.706, 8.139, 22.172], [6.369, 9.798, 18.99], [11.144, 9.804, 18.799], [10.214, 8.139, 20.587], [8.196, 1.573, 12.756], [3.702, 1.139, 22.169], [7.481, 1.141, 20.783], [2.04, 4.758, 18.465], [1.12, 9.889, 21.067], [6.371, 6.39, 21.071], [4.741, 7.749, 18.495], [10.139, 7.896, 18.295], [10.207, 1.145, 20.584], [2.235, 4.641, 20.782], [10.246, 9.893, 22.535], [10.244, 2.893, 22.537], [6.431, 2.993, 18.97], [10.248, 6.39, 22.542], [7.374, 0.356, 16.554], [0.843, 6.408, 18.811], [8.201, 0.77, 14.586], [8.455, 3.24, 16.599], [7.485, 4.642, 20.781], [10.058, 4.231, 16.489], [8.836, 1.896, 18.111], [7.126, 4.68, 17.032], [4.956, 1.14, 20.587], [7.807, 6.39, 22.6], [4.997, 9.892, 22.544], [2.657, 7.721, 15.774], [5.453, 10.081, 16.258], [8.952, 1.141, 22.168], [2.183, 4.371, 16.544], [4.997, 6.388, 22.54], [8.956, 8.14, 22.171], [2.24, 8.14, 20.781], [3.703, 4.638, 22.171], [7.804, 2.892, 22.598], [7.487, 8.139, 20.783], [6.367, 2.892, 21.07], [7.806, 9.889, 22.597], [6.864, 1.087, 18.433], [2.433, 2.398, 14.973], [6.368, 9.889, 21.072], [9.668, 1.896, 15.426], [10.815, 8.528, 16.523], [1.117, 2.891, 21.068], [4.935, 5.972, 16.731], [8.954, 4.641, 22.17], [2.231, 1.14, 20.78], [0.648, 3.385, 14.967], [1.119, 6.392, 21.071], [3.719, 3.488, 18.343], [6.98, 6.59, 16.341], [4.962, 8.146, 20.59], [4.994, 2.89, 22.539], [5.938, 8.244, 16.796], [4.701, 3.519, 15.551], [1.765, 1.146, 17.228], [10.46, 3.052, 10.771], [4.309, 6.223, 13.838], [2.106, 9.58, 16.64], [10.629, 8.562, 14.22], [0.98, 8.78, 12.368], [6.854, 6.542, 14.358], [2.59, 0.815, 13.743], [3.233, 5.918, 15.396], [9.006, 9.544, 14.219]]}, "run_times": ["melt and quench of 2 cells with the learned potential PET-MAD, 64 runs (156 atoms): 1,876 to 5,556 s each on 4 vCPUs (AMD EPYC, Intel Xeon).", "r²SCAN relaxation, 128 runs (156 atoms): 100 to 693 s each on 16 vCPUs (AMD EPYC, Intel Xeon).", "HSE06 single point, 4 runs (156 atoms): 367 to 879 s each on 16 vCPUs (AMD EPYC, Intel Xeon)."]}